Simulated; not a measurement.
{"formula": "KYW2O8", "space_group": "C2/c", "property": "surface energy and band edges", "of": {"face": "(2 2 -1)", "termination": "O, with KWO at 0.19 Å beneath it as cut"}, "method": {"name": "r²SCAN on a slab, with HSE06 for the band edges that are marked so", "program": "dft", "known_error": "In our tests on ten faces, ionisation energies were on average 0.4 eV off in HSE06 and 0.8 in r²SCAN, and up to 1.1 and 1.7 too low (MgO), and seven faces' affinities 0.3 and 0.4 eV off on average, and up to 0.9 and 1.2; the surface energy is untested."}, "notes": ["The band edges are the crystal's own, and leave out the face's states in the gap.", "The slab is bare and stoichiometric. A learned potential (PET-OMat) chose its cut and starting positions, from which r²SCAN relaxed it, with its middle held. A reconstruction may have been missed.", "The values leave out spin–orbit coupling.", "The remaining notes are on the crystal's structure and ground state.", "In a wide-gap oxide of Ti, V, Nb, Ta, Mo or W, the gap in r²SCAN is typically 0 to 15% below the measured edge of absorption, by our tests."], "caution": "Some of these results are doubtful; see the notes after them.", "structure": {"cell": {"a": 10.662, "b": 10.365, "c": 7.551, "beta": 130.82}, "sites": [["K", "4e", 0, 0.2009, 0.25], ["Y", "4e", 0, 0.7722, 0.25], ["W", "8f", 0.1966, 0.5007, 0.736], ["O", "8f", 0.0236, 0.3919, 0.9707], ["O", "8f", 0.126, 0.0812, 0.6881], ["O", "8f", 0.1912, 0.4245, 0.4435], ["O", "8f", 0.2253, 0.1573, 0.126]], "relaxed_in": "r²SCAN", "starting_structure": "a calculated one from the Materials Project", "slab": {"atoms": 120, "thickness_A": 18.6, "surface_cell": {"a": 7.43, "b": 11.46, "gamma": 87.2}}}, "values": {"surface_energy_J_per_m2": 0.72, "ionisation_energy_eV": 7.19, "electron_affinity_eV": 3.08, "ionisation_energy_hse06_eV": 7.93, "electron_affinity_hse06_eV": 2.76, "gap_at_face_eV": 3.88, "filled_surface_states_above_valence_top_eV": 0.23, "tensile_surface_stress_averaged_over_directions_N_per_m": 0.6, "outer_atoms_move_out_from_slab_middle_A": {"O": -0.16}}, "ground_state": {"method": "r²SCAN", "program": "dft", "energy_above_hull_meV_per_atom": 0, "magnetic_order": "none"}, "notes_on_the_results": {"notes": ["Relaxing forms new W–O bonds of 1.74 Å in place of severed ones.", "It moves O atoms by up to 1.9 Å, so the values are of a face that has rearranged, and may no longer end as it was cut.", "The cut breaks 11.8 K–O (2.81 to 3.38 Å), 7.1 W–O (1.78 to 1.96 Å) and 4.7 Y–O (2.28 to 2.70 Å) bonds per nm², for the two new faces together.", "Another cut of this face gives 0.75 J/m².", "The remaining notes are on the crystal's structure and ground state.", "Learned potentials relaxed some other structures of this formula and put them higher, and DFT didn't calculate them, so one may still be lower."]}, "run_times": {"this_property": ["The learned potential PET-OMat, first guess at the structure, which DFT may not use (24 atoms): 10 s on 4 vCPUs (AMD EPYC).", "The learned potential PET-OMat, screening and relaxations of candidate slabs, 3 runs (at most 128 atoms): from 3.4 min (1 face) to 15 min (12 faces) on 16 vCPUs (AMD EPYC), summing to 23 min.", "r²SCAN relaxation in a fixed cell, 8 runs (cell with vacuum): from 33 s (72 atoms, 6 k-points, 8 steps) to 2.2 min (120 atoms, 6 k-points, 7 steps) on 16 vCPUs, summing to 9.8 min.", "r²SCAN single point, 12 runs (cell with vacuum): from 11 s (48 atoms, 4 k-points) to 85 s (120 atoms, 6 k-points) on 16 vCPUs (Intel Xeon), summing to 6.9 min.", "r²SCAN single point, 3 runs (24 atoms): from 10 s (45 k-points) to 61 s (42 k-points) on 4 vCPUs (Intel Xeon), summing to 89 s.", "r²SCAN single point with band energies, 4 runs (cell with vacuum): from 56 s (72 atoms, 9 k-points, bands at 20 k-points) to 5.5 min (120 atoms, 6 k-points, bands at 17 k-points) on 16 vCPUs (Intel Xeon), summing to 12 min.", "r²SCAN single point with band energies, 2 runs (24 atoms, bands at 1 k-point): 23 s (16 k-points) and 27 s (3×3×3 k-mesh) on 4 vCPUs (Intel Xeon).", "HSE06 single point with band energies (24 atoms, 16 k-points, bands at 1 k-point): 29 s on 16 vCPUs (Intel Xeon).", "HSE06 single point, 4 runs (4 k-points, cell with vacuum): from 43 s (48 atoms) to 4.7 min (72 atoms) on 16 vCPUs (Intel Xeon), summing to 9.7 min.", "Together these used 17 vCPU-hours.", "These runs were for 4 cuts of its faces together."]}}